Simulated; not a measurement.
{"material": "LaAl₀.₅Lu₀.₅O₃/Sr₀.₅Pb₀.₅SnO₃ on LaAl₀.₅Lu₀.₅O₃(001)", "family": "junctions of perovskite oxides", "design": {"substrate": "LaAl0.5Lu0.5O3", "face": "001", "first": "LaAl0.5Lu0.5O3", "second": "Sr0.5Pb0.5SnO3"}, "junction": "LaAl₀.₅Lu₀.₅O₃/Sr₀.₅Pb₀.₅SnO₃ on LaAl₀.₅Lu₀.₅O₃(001)", "structure": "perovskite", "substrate": "LaAl₀.₅Lu₀.₅O₃", "face": "(001)", "method": {"program": "dft", "version": "0.2.0 for most permittivities and relaxations of superlattices", "settings": "PAW at 520 eV. Each layer is relaxed in r²SCAN as a strained bulk crystal. Its band edges are those of a dielectric-dependent hybrid, which is PBE0 with its share of exact exchange set once to the inverse of the layer's electronic permittivity in r²SCAN. r²SCAN adds the shifts from a finer k-mesh and from spin–orbit coupling. The potentials at the atoms of an r²SCAN superlattice line up the two layers, whose middles are held while the interfaces relax, and the barriers are the mean of its two interfaces'."}, "check_against_measurements": {"summary": "The barrier for holes was compared with five measured junctions (Schafranek et al., 2011; Treske et al., 2015; Baniecki et al., 2017; Kim et al., 2019; Hoffmann et al., 2026), which are too few for a verdict. Two of the five are photoemission values that their authors think 0.3 and 0.4 eV too small, and two more junctions were left out since laboratories disagree. Its mean error was 0.58 eV in a value, more than the measured values' mean size of 0.34 eV, and 0.43 eV in a change between two junctions, which beats predicting no change (0.73 eV) only through one of the five. Two barriers calculated as 1.1 eV were measured as 0.16 and 0.30 eV, and one calculated as −0.54 eV as 0.15 eV. HSE06, which hadn't been chosen beforehand, did better on the same five, with 0.37 eV in a value and 0.16 eV in a change. The barrier for electrons did worse than predicting no change, with a mean error of 1.2 eV on six junctions, whose values were derived from valence offsets and gaps, or from tunnelling fits that their authors call underestimates (Kim et al., 2017 and 2019; Cho et al., 2021). Alloys and the gaps are unchecked.", "properties": {"barrier for holes": {"bar": "missed, with too few cases, an error in a change of 0.43 eV, against a bar of 0.35 and 0.73 for predicting no change, and an error in a value of 0.58 eV, against a bar of 0.17", "least_change_taken_as_resolved": "0.75 eV"}}, "failed": {"barrier for electrons": "an error in a change of 0.83 eV, against a bar of 0.13 and 0.27 for predicting no change"}}, "warnings": "An alloy is one small ordered cell, the interfaces are undoped, and the atoms don't vibrate. Whether a layer could be grown, or would relax its strain, separate or take another structure, is untested. Each bulk layer keeps a centre of inversion, so a ferroelectric is calculated unpolarised. The superlattice's free planes can polarise. In five junctions with a titanate, barring their moves in the plane changed the r²SCAN line-up by up to 0.05 eV. Relaxed in the DFT code's r²SCAN, eleven alloys' lattice constants lay from 0.1% below to 0.8% above the interpolated ones, so an alloy's strains can be out by that much. Two B cations in equal amounts are in rock-salt order, whose gap may be far from a random alloy's. The layers share an AO plane at one interface and a BO₂ plane at the other, and the barriers are the mean of the two. Those planes leave no charge even where the cations' valences differ, so any electron gas is left out.", "definitions": "The barrier for electrons is the second layer's conduction edge less the first's, and that for holes is the first's valence edge less the second's. Of the four methods, the last is the result, and the only one that the check against measurements speaks of. The substrate only sets the lattice in the plane. Strain is positive under tension, against a lattice that in an alloy is interpolated linearly between calculated ones.", "barriers_from_the_first_layer_into_the_second_eV": {"r²SCAN": {"electrons": -2.363, "holes": -0.056}, "HSE06": {"electrons": -2.686, "holes": -0.415}, "dielectric-dependent hybrid": {"electrons": -2.755, "holes": -0.476}, "that hybrid with spin–orbit coupling": {"electrons": -2.762, "holes": -0.365}}, "calculated_alignment": "straddling (type I)", "layers": [{"material": "LaAl₀.₅Lu₀.₅O₃", "is_an_ordered_model_of_an_alloy": true, "strains_along_the_cell_vectors_in_the_plane_percent": [0.0, 0.0], "principal_strains_in_the_plane_percent": [0.0, 0.0], "strain_along_the_growth_percent": 0.48, "mean_bonds_A": {"Al–O": 1.932, "Lu–O": 2.178}, "warning": "The spin–orbit shift of a valence edge with Lu 4f in it is r²SCAN's, and is too large. In LaLuO₃ the DFT code gives 0.21 eV in r²SCAN, and 0.04 eV in the hybrid itself.", "mean_B_O_B_angles_degrees": {"in the plane": 153.1, "across the plane": 151.6}, "electronic_permittivity_r2scan": 4.41, "share_of_exact_exchange": 0.227, "orbitals_of_the_edges_r2scan": {"valence": {"O 2p": 0.799, "Lu 4f": 0.163, "La 5p": 0.017, "La 5d": 0.013}, "conduction": {"O 2s": 0.009, "O 2p": 0.01, "Lu 5d": 0.11, "La 5d": 0.158, "La 4f": 0.71}}, "gap_eV": {"r²SCAN": 4.754, "HSE06": 6.086, "dielectric-dependent hybrid": 6.621, "that hybrid with spin–orbit coupling": 6.499}, "structure_before_relaxing_A": {"symbols": ["O", "O", "O", "O", "O", "O", "O", "O", "O", "O", "O", "O", "Al", "Lu", "Lu", "Al", "La", "La", "La", "La"], "cell": [[5.639, 0.0, 0.0], [0.0, 5.639, 0.0], [0.0, 0.0, 7.974]], "positions": [[1.268775, 1.550725, -0.199369], [4.088275, 1.268775, 0.199369], [1.550725, 4.370225, -0.199369], [4.370225, 4.088275, 0.199369], [0.281923, 0.0, 1.9935], [2.537577, 2.8195, 1.9935], [1.268775, 1.550725, 4.186369], [4.088275, 1.268775, 3.787631], [1.550725, 4.370225, 4.186369], [4.370225, 4.088275, 3.787631], [-0.281923, 0.0, 5.9805], [3.101423, 2.8195, 5.9805], [0.0, 0.0, 0.0], [2.8195, 2.8195, 0.0], [0.0, 0.0, 3.987], [2.8195, 2.8195, 3.987], [2.8195, 0.0, 1.9935], [0.0, 2.8195, 1.9935], [2.8195, 0.0, 5.9805], [0.0, 2.8195, 5.9805]]}, "structure_after_relaxing_A": {"symbols": ["O", "O", "O", "O", "O", "O", "O", "O", "O", "O", "O", "O", "Al", "Lu", "Lu", "Al", "La", "La", "La", "La"], "cell": [[5.639, 0.0, 0.0], [0.0, 5.639, 0.0], [0.082983, 0.0, 8.012117]], "positions": [[1.183431, 1.541755, 7.634683], [4.129536, 1.122831, 0.372074], [1.592446, 4.516169, 7.640042], [4.538552, 4.097245, 0.377434], [0.51026, 0.115535, 1.875644], [2.350731, 2.935035, 2.130415], [1.351528, 1.696669, 4.378133], [3.96144, 1.277745, 3.628624], [1.760543, 4.361255, 4.383492], [4.370455, 3.942331, 3.633984], [5.211723, -0.115535, 6.136473], [3.371252, 2.703965, 5.881702], [0.0, -0.0, 0.0], [2.8195, 2.8195, -0.0], [0.041491, -0.0, 4.006058], [2.860991, 2.8195, 4.006058], [2.891941, -0.182514, 2.016633], [-0.03095, 2.636986, 1.989425], [2.830042, 0.182514, 5.995484], [0.113933, 3.002014, 6.022691]]}}, {"material": "Sr₀.₅Pb₀.₅SnO₃", "is_an_ordered_model_of_an_alloy": true, "strains_along_the_cell_vectors_in_the_plane_percent": [-1.78, -1.78], "principal_strains_in_the_plane_percent": [-1.78, -1.78], "strain_along_the_growth_percent": 1.83, "mean_bonds_A": {"Sn–O": 2.054}, "mean_B_O_B_angles_degrees": {"in the plane": 156.7, "across the plane": 162.7}, "electronic_permittivity_r2scan": 4.71, "share_of_exact_exchange": 0.212, "orbitals_of_the_edges_r2scan": {"valence": {"O 2s": 0.009, "O 2p": 0.683, "Sn 5p": 0.017, "Pb 6s": 0.29}, "conduction": {"O 2s": 0.152, "O 2p": 0.25, "Sn 5s": 0.537, "Sr 5s": 0.016, "Pb 6s": 0.042}}, "gap_eV": {"r²SCAN": 2.335, "HSE06": 2.985, "dielectric-dependent hybrid": 3.39, "that hybrid with spin–orbit coupling": 3.372}, "structure_before_relaxing_A": {"symbols": ["O", "O", "O", "O", "O", "O", "O", "O", "O", "O", "O", "O", "Sn", "Sn", "Sn", "Sn", "Sr", "Pb", "Sr", "Pb"], "cell": [[5.639, 0.0, 0.0], [0.0, 5.639, 0.0], [0.0, 0.0, 8.206799]], "positions": [[1.268775, 1.550725, -0.20517], [4.088275, 1.268775, 0.20517], [1.550725, 4.370225, -0.20517], [4.370225, 4.088275, 0.20517], [0.28195, 0.0, 2.0517], [2.53755, 2.8195, 2.0517], [1.268775, 1.550725, 4.30857], [4.088275, 1.268775, 3.89823], [1.550725, 4.370225, 4.30857], [4.370225, 4.088275, 3.89823], [-0.28195, 0.0, 6.155099], [3.10145, 2.8195, 6.155099], [0.0, 0.0, 0.0], [2.8195, 2.8195, 0.0], [0.0, 0.0, 4.1034], [2.8195, 2.8195, 4.1034], [2.8195, 0.0, 2.0517], [0.0, 2.8195, 2.0517], [2.8195, 0.0, 6.155099], [0.0, 2.8195, 6.155099]]}, "structure_after_relaxing_A": {"symbols": ["O", "O", "O", "O", "O", "O", "O", "O", "O", "O", "O", "O", "Sn", "Sn", "Sn", "Sn", "Sr", "Pb", "Sr", "Pb"], "cell": [[5.639, 0.0, 0.0], [0.0, 5.639, 0.0], [0.0, 0.0, 8.267781]], "positions": [[1.193798, 1.625018, 7.990616], [3.967286, 1.151415, 0.180892], [1.671714, 4.487585, 8.086889], [4.445202, 4.013982, 0.277164], [0.302436, 0.079197, 2.066945], [2.502132, 2.826202, 2.066945], [1.193798, 1.625018, 4.411055], [3.967286, 1.151415, 3.952998], [1.671714, 4.487585, 4.314782], [4.445202, 4.013982, 3.856726], [5.336564, -0.079197, 6.200835], [3.136868, 2.812798, 6.200835], [-0.0, -0.0, -0.0], [2.8195, 2.8195, -0.0], [-0.0, -0.0, 4.13389], [2.8195, 2.8195, 4.13389], [2.853101, -0.130554, 2.066945], [0.015028, 2.710134, 2.066945], [2.785899, 0.130554, 6.200835], [-0.015028, 2.928866, 6.200835]]}}], "superlattice": {"thicknesses_A": {"LaAl₀.₅Lu₀.₅O₃": 22.0, "Sr₀.₅Pb₀.₅SnO₃": 26.9}, "atoms_held": [1, 3, 6, 8, 11, 14, 17, 20, 23, 26, 29, 31, 34, 36, 39, 42, 45, 48, 51, 53, 56, 59, 63, 66, 70, 73, 76, 79, 82, 85, 89, 92, 95, 98, 102, 105, 108, 111, 115, 118], "structure_before_relaxing_A": {"symbols": ["O", "O", "O", "O", "O", "O", "O", "O", "O", "O", "O", "O", "O", "O", "O", "O", "O", "O", "O", "O", "O", "O", "O", "O", "O", "O", "O", "O", "O", "O", "O", "O", "O", "Al", "Al", "Al", "Lu", "Lu", "Lu", "Lu", "Lu", "Al", "Al", "Al", "La", "La", "La", "La", "La", "La", "La", "La", "La", "La", "La", "O", "O", "O", "O", "O", "O", "O", "O", "O", "O", "O", "O", "O", "O", "O", "O", "O", "O", "O", "O", "O", "O", "O", "O", "O", "O", "O", "O", "O", "O", "O", "O", "O", "O", "O", "O", "O", "O", "O", "Sn", "Sn", "Sn", "Sn", "Sn", "Sn", "Sn", "Sn", "Sn", "Sn", "Sn", "Sn", "Sn", "Sr", "Sr", "Sr", "Pb", "Pb", "Pb", "Sr", "Sr", "Sr", "Sr", "Pb", "Pb", "Pb"], "cell": [[5.639, 0.0, 0.0], [0.0, 5.639, 0.0], [0.228203, 0.0, 48.90361]], "positions": [[1.328651, 1.541755, 48.526176], [1.183431, 1.541755, 7.634683], [1.266414, 1.541755, 15.6468], [4.212519, 1.122831, 8.384191], [4.295502, 1.122831, 16.396308], [1.737666, 4.516169, 48.531535], [1.592446, 4.516169, 7.640042], [1.675429, 4.516169, 15.652159], [4.621535, 4.097245, 8.389551], [4.704518, 4.097245, 16.401668], [0.51026, 0.115535, 1.875644], [0.593243, 0.115535, 9.887761], [0.676226, 0.115535, 17.899878], [2.350731, 2.935035, 2.130415], [2.433714, 2.935035, 10.142532], [2.516697, 2.935035, 18.154649], [1.351528, 1.696669, 4.378133], [1.434511, 1.696669, 12.39025], [1.517494, 1.696669, 20.402367], [3.96144, 1.277745, 3.628624], [4.044423, 1.277745, 11.640741], [4.127406, 1.277745, 19.652858], [1.760543, 4.361255, 4.383492], [1.843526, 4.361255, 12.395609], [1.926509, 4.361255, 20.407726], [4.370455, 3.942331, 3.633984], [4.453438, 3.942331, 11.646101], [4.536421, 3.942331, 19.658218], [5.211723, 5.523465, 6.136473], [5.294706, 5.523465, 14.14859], [3.371252, 2.703965, 5.881702], [3.454235, 2.703965, 13.893819], [3.537218, 2.703965, 21.905936], [0.0, 0.0, 0.0], [0.082983, 0.0, 8.012117], [0.165966, 0.0, 16.024234], [2.902483, 2.8195, 8.012117], [2.985466, 2.8195, 16.024234], [0.041491, 0.0, 4.006058], [0.124474, 0.0, 12.018175], [0.207457, 0.0, 20.030292], [2.860991, 2.8195, 4.006058], [2.943974, 2.8195, 12.018175], [3.026957, 2.8195, 20.030292], [2.891941, 5.456486, 2.016633], [2.974924, 5.456486, 10.02875], [3.057907, 5.456486, 18.040867], [5.60805, 2.636986, 1.989425], [0.052033, 2.636986, 10.001542], [0.135016, 2.636986, 18.013659], [2.830042, 0.182514, 5.995484], [2.913025, 0.182514, 14.007601], [0.113933, 3.002014, 6.022691], [0.196916, 3.002014, 14.034808], [0.279899, 3.002014, 22.046925], [1.422001, 1.625018, 23.823102], [1.422001, 1.625018, 32.090883], [1.422001, 1.625018, 40.358664], [4.195489, 1.151415, 24.281159], [4.195489, 1.151415, 32.54894], [4.195489, 1.151415, 40.816721], [3.967286, 1.151415, 0.180892], [1.899917, 4.487585, 23.919375], [1.899917, 4.487585, 32.187156], [1.899917, 4.487585, 40.454937], [4.673405, 4.013982, 24.377431], [4.673405, 4.013982, 32.645212], [4.673405, 4.013982, 40.912993], [4.445202, 4.013982, 0.277164], [0.530639, 0.079197, 26.167212], [0.530639, 0.079197, 34.434993], [0.530639, 0.079197, 42.702774], [2.730335, 2.826202, 26.167212], [2.730335, 2.826202, 34.434993], [2.730335, 2.826202, 42.702774], [1.422001, 1.625018, 28.511322], [1.422001, 1.625018, 36.779103], [1.422001, 1.625018, 45.046884], [4.195489, 1.151415, 28.053265], [4.195489, 1.151415, 36.321046], [4.195489, 1.151415, 44.588827], [1.899917, 4.487585, 28.415049], [1.899917, 4.487585, 36.68283], [1.899917, 4.487585, 44.950611], [4.673405, 4.013982, 27.956993], [4.673405, 4.013982, 36.224774], [4.673405, 4.013982, 44.492555], [5.564767, 5.559803, 22.033321], [5.564767, 5.559803, 30.301102], [5.564767, 5.559803, 38.568883], [5.564767, 5.559803, 46.836664], [3.365071, 2.812798, 30.301102], [3.365071, 2.812798, 38.568883], [3.365071, 2.812798, 46.836664], [0.228203, 0.0, 24.100267], [0.228203, 0.0, 32.368048], [0.228203, 0.0, 40.635829], [3.047703, 2.8195, 24.100267], [3.047703, 2.8195, 32.368048], [3.047703, 2.8195, 40.635829], [2.8195, 2.8195, 0.0], [0.228203, 0.0, 28.234157], [0.228203, 0.0, 36.501938], [0.228203, 0.0, 44.769719], [3.047703, 2.8195, 28.234157], [3.047703, 2.8195, 36.501938], [3.047703, 2.8195, 44.769719], [3.081304, 5.508446, 26.167212], [3.081304, 5.508446, 34.434993], [3.081304, 5.508446, 42.702774], [0.243231, 2.710134, 26.167212], [0.243231, 2.710134, 34.434993], [0.243231, 2.710134, 42.702774], [3.014102, 0.130554, 22.033321], [3.014102, 0.130554, 30.301102], [3.014102, 0.130554, 38.568883], [3.014102, 0.130554, 46.836664], [0.213175, 2.928866, 30.301102], [0.213175, 2.928866, 38.568883], [5.852175, 2.928866, 46.836664]]}, "structure_after_relaxing_A": {"symbols": ["O", "O", "O", "O", "O", "O", "O", "O", "O", "O", "O", "O", "O", "O", "O", "O", "O", "O", "O", "O", "O", "O", "O", "O", "O", "O", "O", "O", "O", "O", "O", "O", "O", "Al", "Al", "Al", "Lu", "Lu", "Lu", "Lu", "Lu", "Al", "Al", "Al", "La", "La", "La", "La", "La", "La", "La", "La", "La", "La", "La", "O", "O", "O", "O", "O", "O", "O", "O", "O", "O", "O", "O", "O", "O", "O", "O", "O", "O", "O", "O", "O", "O", "O", "O", "O", "O", "O", "O", "O", "O", "O", "O", "O", "O", "O", "O", "O", "O", "O", "Sn", "Sn", "Sn", "Sn", "Sn", "Sn", "Sn", "Sn", "Sn", "Sn", "Sn", "Sn", "Sn", "Sr", "Sr", "Sr", "Pb", "Pb", "Pb", "Sr", "Sr", "Sr", "Sr", "Pb", "Pb", "Pb"], "cell": [[5.639, 0.0, 0.0], [0.0, 5.639, 0.0], [0.228203, 0.0, 48.90361]], "positions": [[1.531629, 1.457941, 48.693372], [1.183431, 1.541755, 7.634683], [1.260947, 1.549287, 15.641948], [4.212519, 1.122831, 8.384191], [4.289897, 1.122457, 16.401836], [1.723174, 4.375103, 48.732931], [1.592446, 4.516169, 7.640042], [1.675847, 4.523539, 15.652227], [4.621535, 4.097245, 8.389551], [4.705609, 4.102534, 16.410506], [0.401153, 0.083056, 1.84803], [0.593243, 0.115535, 9.887761], [0.670672, 0.125229, 17.896058], [2.417639, 2.893018, 2.035245], [2.433714, 2.935035, 10.142532], [2.529874, 2.920628, 18.137253], [1.331643, 1.729631, 4.310877], [1.434511, 1.696669, 12.39025], [1.492198, 1.712449, 20.36523], [3.928454, 1.261651, 3.624009], [4.044423, 1.277745, 11.640741], [4.133401, 1.31903, 19.695084], [1.784418, 4.38123, 4.292499], [1.843526, 4.361255, 12.395609], [1.861739, 4.305925, 20.342379], [4.395374, 3.915383, 3.614543], [4.453438, 3.942331, 11.646101], [4.507739, 3.950342, 19.710749], [5.214317, 5.52021, 6.118249], [5.294706, 5.523465, 14.14859], [3.356198, 2.711301, 5.866511], [3.454235, 2.703965, 13.893819], [3.495158, 2.757845, 22.043704], [0.058596, -0.000444, -0.046479], [0.082983, 0.0, 8.012117], [0.163106, 0.006763, 16.02523], [2.902483, 2.8195, 8.012117], [2.986693, 2.824682, 16.023896], [0.019548, 0.012991, 3.972827], [0.124474, 0.0, 12.018175], [0.215214, 0.005641, 20.017315], [2.884305, 2.822597, 3.980982], [2.943974, 2.8195, 12.018175], [2.987563, 2.825081, 20.016839], [2.844201, 5.516059, 1.943812], [2.974924, 5.456486, 10.02875], [3.054385, 5.473024, 18.063738], [5.625232, 2.701775, 1.91787], [0.052033, 2.636986, 10.001542], [0.136857, 2.655433, 18.028559], [2.823382, 0.181788, 5.969219], [2.913025, 0.182514, 14.007601], [0.113609, 3.005433, 6.002023], [0.196916, 3.002014, 14.034808], [0.270477, 2.991812, 21.963257], [1.397348, 1.637986, 23.735514], [1.422001, 1.625018, 32.090883], [1.416283, 1.630265, 40.382953], [4.187698, 1.136671, 24.384131], [4.195489, 1.151415, 32.54894], [4.1863, 1.138393, 40.829641], [4.193024, 1.287378, 0.311905], [1.843801, 4.415826, 23.797235], [1.899917, 4.487585, 32.187156], [1.90893, 4.492171, 40.477933], [4.698946, 3.971702, 24.409899], [4.673405, 4.013982, 32.645212], [4.685355, 4.00063, 40.92525], [4.356044, 4.193915, 0.342128], [0.584034, 0.019907, 26.172358], [0.530639, 0.079197, 34.434993], [0.518066, 0.078845, 42.755249], [2.704686, 2.853952, 26.157712], [2.730335, 2.826202, 34.434993], [2.744162, 2.825388, 42.737512], [1.439969, 1.600201, 28.533232], [1.422001, 1.625018, 36.779103], [1.411197, 1.639617, 45.086117], [4.210768, 1.153002, 28.029929], [4.195489, 1.151415, 36.321046], [4.180644, 1.120665, 44.65287], [1.892083, 4.467474, 28.444588], [1.899917, 4.487585, 36.68283], [1.910571, 4.4813, 45.019412], [4.661604, 4.021139, 27.942371], [4.673405, 4.013982, 36.224774], [4.697702, 3.99067, 44.570528], [5.487785, 5.505697, 22.146376], [5.556942, 5.562561, 30.301768], [5.564767, 5.559803, 38.568883], [5.586086, 5.571609, 46.960531], [3.37302, 2.802875, 30.298115], [3.365071, 2.812798, 38.568883], [3.383494, 2.802226, 46.86919], [0.220443, 0.001409, 24.13804], [0.228203, 0.0, 32.368048], [0.229661, -0.003074, 40.665434], [3.065452, 2.800007, 24.077297], [3.047703, 2.8195, 32.368048], [3.05216, 2.817496, 40.652522], [2.817843, 2.817508, -0.020554], [0.235614, -0.006412, 28.241231], [0.228203, 0.0, 36.501938], [0.22797, -0.005901, 44.871699], [3.043823, 2.808067, 28.229438], [3.047703, 2.8195, 36.501938], [3.060195, 2.806982, 44.807765], [3.091586, 5.47116, 26.193345], [3.081304, 5.508446, 34.434993], [3.085145, 5.505241, 42.74249], [0.218709, 2.729484, 26.178682], [0.243231, 2.710134, 34.434993], [0.258499, 2.699007, 42.751464], [3.004896, 0.159198, 21.981492], [3.016742, 0.126592, 30.308251], [3.014102, 0.130554, 38.568883], [3.035454, 0.08403, 46.914448], [0.219882, 2.919168, 30.310903], [0.213175, 2.928866, 38.568883], [5.900767, 2.920974, 46.915183]]}}, "run_times": ["r²SCAN relaxation of a strained layer in the DFT code, 4 runs (20 atoms): 45 to 103 s each on 16 vCPUs (AMD EPYC, Intel Xeon).", "r²SCAN bands and permittivity of a strained layer in the DFT code, 2 runs (20 atoms): 160 to 177 s each on 16 vCPUs (AMD EPYC, Intel Xeon).", "r²SCAN, HSE06, dielectric-dependent hybrid and spin–orbit levels of a strained layer in the DFT code, 2 runs (20 atoms): 198 to 227 s each on 16 vCPUs (Intel Xeon).", "r²SCAN relaxation of the superlattice (120 atoms): 433 s on 16 vCPUs (Intel Xeon)."]}